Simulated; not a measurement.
{"formula": "Si", "space_group": "Cm", "property": "orbital make-up of the electronic states", "method": {"name": "r²SCAN, with Löwdin's projections of the states", "program": "our DFT code", "known_error": "In our tests on 61 crystals, our DFT code and VASP agreed within 0.05 eV on a centre and 1 point on a share nine times in ten, but another choice of orbitals often changes a share by 10 to 60% of itself, and typically moves a centre by 0.1 eV, or by 0.3 for an early metal's d and 0.7 for a metal's p."}, "notes": ["Our DFT code projects the states on free atoms' orbitals, made orthogonal by Löwdin's method, and our own script averages over energy, so counts and shares are approximate.", "A shell's centre is the mean energy of the middle 80% of its filled states, over all its element's atoms, and its marks are the means around their 10% and 90% points. Its count includes its share of the bonds, so a formally empty shell has one too.", "Energies are from the valence-band top, and states are counted down to −17 eV. A shell may have gaps between its marks, so its centre is a mean and needn't be a level. Weight in a distant band can pull a mark far out, and the centre too.", "The shares of the highest filled and the lowest empty state are means over any states that are degenerate with them. Those within 0.3 eV can differ, since a flatter band nearby can outweigh that state.", "The remaining notes are on the crystal's structure and ground state.", "The gap in r²SCAN is typically 20 to 30% too narrow, by our tests."], "caution": "Some of these results are doubtful; see the notes after them.", "structure": {"cell": {"a": 8.826, "b": 11.481, "c": 7.56, "beta": 116.57}, "sites": [["Si", "2a", 0, 0, 0], ["Si", "2a", 0.0192, 0, 0.4763], ["Si", "2a", 0.162, 0, 0.8235], ["Si", "2a", 0.2074, 0, 0.3316], ["Si", "4b", 0.0361, 0.3962, 0.7708], ["Si", "4b", 0.0605, 0.3997, 0.2595], ["Si", "4b", 0.3152, 0.3439, 0.9853], ["Si", "4b", 0.3316, 0.3435, 0.3134], ["Si", "4b", 0.3723, 0.1502, 0.9343], ["Si", "4b", 0.4117, 0.154, 0.4353]], "relaxed_in": "r²SCAN", "starting_structure": "a calculated one from the Open Quantum Materials Database"}, "values": {"filled_shells": {"Si 3p": {"electrons_per_atom": 2.8, "centre_eV": -3.06, "lower_mark_eV": -8.1, "upper_mark_eV": -0.7}}, "shares_within_0.3_eV_of_the_valence_band_top_percent": {"Si 3p": 97, "the rest": 3}, "shares_within_0.3_eV_of_the_conduction_band_bottom_percent": {"Si 3p": 59, "the rest": 41}, "shares_of_the_highest_filled_state_percent": {"Si 3p": 97, "the rest": 3}, "shares_of_the_lowest_empty_state_percent": {"Si 3p": 57, "the rest": 43}}, "ground_state": {"method": "r²SCAN", "program": "our DFT code", "energy_above_hull_meV_per_atom": 87, "magnetic_order": "none"}, "notes_on_the_results": {"notes": ["The rest of the states lies in shells that aren't named, such as most elements' outer s, or in no orbital, as between the atoms. At the conduction-band bottom it is so large that the named shells are a poor description.", "The remaining notes are on the crystal's structure and ground state.", "Another structure of this formula, a measured one (COD 4104917) in space group Fd-3m, lies 87 meV per atom below the crystal."]}, "run_times": {"this_property": ["Our DFT code, r²SCAN single point with density of states (16 atoms, 4×4×4 k-mesh, 648-point k-mesh for the density of states): 65 s on 16 vCPUs (Intel Xeon)."]}}